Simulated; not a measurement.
{"formula": "MnSnTeO6", "space_group": "P-31c", "property": "magnetic ground state among collinear orders", "method": {"name": "r²SCAN+U (U = 1.7 eV on Mn)", "program": "dft", "known_error": "On oxides and halides with a U in our tests, it told rightly whether a magnet has a net moment or is an antiferromagnet in 158 of 184, missed measured ordered moments by 0.3 μB on average, and gave an order to 10 of 11 that really have none. Its competing phases and elements may have used any of our builds. Put on one zero, their energies agreed within 0.13 meV per atom in nine of ten, but about one magnetic run in fifty ended in another state."}, "notes": ["The moments are spins alone, and a site's is that within a sphere whose radius is about 0.4 of its atom's shortest bond.", "The values with spin–orbit coupling rest on a further run, with no atom moved and the spins started along c. All the others leave it out.", "In our tests on oxides of divalent Mn or Ni, the gap in r²SCAN with a U was mostly too narrow, by up to 1.8 eV."], "caution": "Some of these results are doubtful; see the notes after them.", "structure": {"cell": {"a": 5.244, "c": 9.256}, "sites": [["Mn", "2b", 0, 0, 0], ["Sn", "2c", "1/3", "2/3", 0.25], ["Te", "2d", "2/3", "1/3", 0.25], ["O", "12i", 0.019, 0.3661, 0.6344]], "relaxed_in": "r²SCAN+U (U = 1.7 eV on Mn)", "starting_structure": "a calculated one from the Alexandria database"}, "values": {"magnetic_order": "antiferromagnetic", "kind_of_order_is_decided_in_this_method": true, "net_moment_μB_per_formula_unit": 0.0, "site_moments_μB": {"Mn": [4.36, -4.36]}, "with_spin_orbit": {"sizes_of_spin_moments_μB": {"Mn": 4.36}}, "without_it_on_the_same_k_points": {"sizes_of_spin_moments_μB": {"Mn": 4.36}}, "list_of_orders": [{"order": "the ground state's order (spins opposed in all of the Mn–Mn pairs at 4.63 Å and none at 5.24 Å)", "energy_meV_per_magnetic_atom": -4.6}, {"order": "spins opposed in none of the Mn–Mn pairs at 4.63 Å and 2/3 at 5.24 Å", "energy_meV_per_magnetic_atom": -3.5}, {"order": "spins opposed in half of the Mn–Mn pairs at 4.63 Å and 2/3 at 5.24 Å", "energy_meV_per_magnetic_atom": -3.3}, {"order": "spins opposed in all of the Mn–Mn pairs at 4.63 Å and 2/3 at 5.24 Å", "energy_meV_per_magnetic_atom": -3.2}, {"order": "parallel spins", "energy_meV_per_magnetic_atom": 0}]}, "measured": ["Measured on MnSnTeO6 (chiral trigonal, MnSb2O6 type, P321): saturation moment per atom 0.5444 μB (powder, 2.5 K, pulsed-field magnetisation)."], "ground_state": {"method": "r²SCAN+U", "program": "dft", "energy_above_hull_meV_per_atom": 49}, "notes_on_the_results": {"notes": ["By their coarse meshes of k-points, the list's energies can be several meV off.", "The crystal lies 49 meV per atom above another structure of this formula, one from OQMD in space group P321.", "Spins are opposed in all of the Mn–Mn pairs at 4.63 Å and in none at 5.24 Å. The spins form alternating (001) layers, 4.6 Å apart.", "This is the lowest state found from seven collinear starts. The list's distances and energies, per Mn, are from rougher runs with fewer k-points, on the structure relaxed from parallel spins. With the full k-points, and relaxed only where that promised a gain, this state lies 4.6 meV per Mn below parallel spins. Relaxing this order promised next to no gain, so its structure is the one to which the parallel start relaxed. In rougher runs, whose k-points may differ, another magnetic order lies only 2.6 meV per Mn above the one that is given, and has a gap in r²SCAN+U that is about 0.3 eV narrower. The list leaves out further states, from −2.3 up."]}}